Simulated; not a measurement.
{"formula": "NaVF3", "space_group": "Pnma", "property": "refractive index and optical absorption", "method": {"name": "r²SCAN+U by independent particles, moved to HSE06's gap, without excitons, local fields, phonons or spin–orbit coupling", "program": "dft", "known_error": "We have no test on magnets, and in our tests on 54 other crystals with direct gaps over 1.2 eV, it missed the refractive index measured below the gap by 3% on average."}, "notes": ["In a magnet one shift for all transitions is crude, and those within an ion's own shell, which colour many such crystals, are missing.", "The onsets share the error of HSE06's gap. In our tests on 44 magnetic insulators of 3d metals, HSE06 missed the measured gap, mostly an edge of absorption, by 0.7 eV on average, and was usually too wide.", "The remaining notes are on the crystal's structure and ground state.", "In our tests on five chlorides and bromides, the gap in r²SCAN with a U was up to 1.5 eV too narrow. We have tested no fluoride, whose gap may be several eV too narrow.", "r²SCAN+U can choose the wrong magnetic order, or give one to a crystal that really has none."], "caution": "The crystal's structure or ground state is in some doubt; see the notes after the results.", "values": {"refractive_index_at_long_wavelengths": 1.48, "electronic_permittivity": 2.18, "refractive_index_at_589_nm": 1.49, "birefringence_at_long_wavelengths": 0.002, "birefringence_at_589_nm": 0.002, "abbe_number": 67, "onset_of_direct_absorption_at_1_per_μm_eV": 4.94, "onset_above_band_gap_eV": 1.35, "onset_of_direct_absorption_at_10_per_μm_eV": 5.95, "direct_absorption_at_589_nm_per_μm": 0, "efficiency_of_an_ideal_solar_cell_0.5_μm_thick_by_direct_absorption_percent": 0.0}, "structure": {"cell": {"a": 5.692, "b": 7.844, "c": 5.451}, "sites": [["Na", "4c", 0.0613, 0.25, 0.4822], ["V", "4a", 0, 0, 0], ["F", "4c", 0.4481, 0.25, 0.6193], ["F", "8d", 0.196, 0.5625, 0.6912]], "relaxed_in": "r²SCAN+U (U = 1 eV on V)", "starting_structure": "a calculated one from the Alexandria database"}, "ground_state": {"method": "r²SCAN+U", "program": "dft", "energy_above_hull_meV_per_atom": 0, "magnetic_order": "antiferromagnetic"}, "notes_on_the_results": {"notes": ["Every transition is moved up by 0.96 eV, which makes the least direct gap 3.62 eV, as in HSE06. The band gap in HSE06 is 3.60 eV, and without phonons nothing is absorbed between the two.", "The transition across r²SCAN+U's least direct gap, at Γ, is forbidden or nearly so: its Kane energy 2|p|²/m is under 0.01 eV. No transition at that point up to 3.0 eV higher has a mean Kane energy of 1 eV.", "Direct absorption that is under 1 per μm, but can still matter in a thick piece, begins at the least direct gap of 3.62 eV.", "The polarisations' onsets lie close together: their spread, from where one reaches 1 per μm to where all do, is 0.05 eV.", "Up to 11 eV, the mean ε₂, smoothed by 0.1 eV, has peaks of 0.83 at 6.0 eV and 2.2 at 10.5 eV.", "The remaining notes are on the crystal's structure and ground state.", "In rougher runs, whose k-points may differ, another magnetic order lies only 2.2 meV per V above the one that is given, and has a gap in r²SCAN+U that is about 0.3 eV narrower."]}, "run_times": {"this_property": ["HSE06 single point with band energies (20 atoms, 36 k-points, bands at 7 k-points, spin-polarised): 36 s on 16 vCPUs (AMD EPYC).", "r²SCAN+U single point with independent-particle optics (20 atoms, 150 k-points, 75-point k-mesh for the optics, 161 bands, k·p interpolation between the k-points, spin-polarised): 62 s on 16 vCPUs (Intel Xeon).", "r²SCAN+U single point with independent-particle optics (20 atoms, 150 k-points, 1 k-point for the optics, 51 empty bands, spin-polarised): 21 s on 16 vCPUs (AMD EPYC).", "Together these used 32 vCPU-minutes."]}}